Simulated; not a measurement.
{"formula": "CuSiO3·H2O", "space_group": "R-3", "property": "relaxed structure and ground state", "method": {"name": "r²SCAN+rVV10", "program": "dft", "in_general": "The crystal is relaxed with density functional theory in a plane-wave PAW code, using r²SCAN+rVV10, with spin. That is r²SCAN, a meta-GGA functional, with the nonlocal rVV10 term for dispersion forces. DFT starts from a learned potential's guess (PET-MAD or PET-OMat) where that lies near the starting structure, and from the starting structure too where the guess goes far. A few collinear magnetic orders are tried wherever a moment survives, and the relaxation keeps the starting symmetry unless such an order lowers it. All this is at 0 K, for perfectly ordered crystals, without zero-point energy, spin–orbit coupling or a Hubbard U."}, "values": {"volume_Å3_per_atom": 9.81, "density_g_per_cm3": 3.33, "formation_energy_eV_per_atom": -1.725, "cohesive_energy_eV_per_atom": 4.85, "band_gap_eV": 1.85, "least_direct_gap_eV": 1.85, "magnetic_order": "antiferromagnetic", "net_spin_moment_μB_per_formula_unit": 0.0, "largest_atomic_spin_moment_μB": 0.7}, "structure": {"cell": {"a": 14.528, "c": 7.73}, "sites": [["Cu", "18f", 0.0026, 0.4056, 0.4352], ["H", "18f", 0.0275, 0.1523, 0.9548], ["H", "18f", 0.0626, 0.887, 0.1917], ["Si", "18f", 0.0417, 0.8245, 0.5414], ["O", "18f", 0.0198, 0.7192, 0.4353], ["O", "18f", 0.0451, 0.8626, 0.0722], ["O", "18f", 0.0661, 0.5581, 0.3827], ["O", "18f", 0.0715, 0.1804, 0.4153]], "relaxed_in": "r²SCAN+rVV10", "starting_structure": "a measured one from the Crystallography Open Database", "before_relaxation": {"space_group": "R-3", "cell": {"a": 14.566, "c": 7.778}, "sites": [["Cu", "18f", 0.0039, 0.4065, 0.437], ["H", "18f", 0.04, 0.146, 0.941], ["H", "18f", 0.053, 0.891, 0.18], ["Si", "18f", 0.0418, 0.8244, 0.5413], ["O", "18f", 0.0188, 0.7193, 0.4359], ["O", "18f", 0.0398, 0.8578, 0.0785], ["O", "18f", 0.0656, 0.5588, 0.3806], ["O", "18f", 0.0715, 0.1809, 0.4173]]}}, "measured": ["Measured at an unlisted temperature: a = 14.566 Å and c = 7.778 Å (Ribbe et al., American Mineralogist 62, 807, 1977; COD 9000576). The relaxed volume is 1.1% smaller. In the measured cell, the relaxed fractional coordinates put every atom but H within 0.09 Å of its measured place, and every H within 0.27 Å. A measured place of H is often rough, above all where it was found with X-rays, which hardly see H and put it too near the atom that it is bonded to."], "notes_on_the_results": {"notes": ["Relaxed CuSiO₃·H₂O: space group R-3, 48 atoms in the primitive cell, 9.81 Å³ per atom, 3.33 g/cm³", "Neighbours: Cu has 5 O (4 at 1.94 to 1.97 and 1 at 2.46 Å) [1 more O at 2.74 Å]. H1 has 1 O at 0.99 Å, and faces 1 O at 1.69 Å (O–H···O 159°). H2 has 1 O at 0.98 Å, and faces 1 O at 1.84 Å (O–H···O 173°). Si has 4 O (1 at 1.61, 1 at 1.62 and 2 at 1.65 Å) [SiO₄ tetrahedron, angles 106 to 113°]. O1 and O3 have 1 Si at 1.61 to 1.62 Å and 2 Cu at 1.94 to 1.97 Å. O2 has 2 H at 0.98 and 0.99 Å (110° apart) and 1 Cu at 2.46 Å. O4 has 2 Si at 1.65 Å (129° apart). The shortest Cu–Cu distance is 2.96 Å, Si–Si 2.97 Å and Cu–Si 3.08 Å.", "DFT ends in this structure both from the starting structure and from a learned potential's guess.", "Formation energy: −1.725 eV per atom, from fcc Cu (space group Fm-3m), H₂ molecules, Si (space group Fd-3m) and O₂ molecules.", "Magnetism: antiferromagnetic, with no net moment. Spins are opposed in all of the Cu–Cu pairs at 2.96 Å and in all at 3.14 Å. The spins form (001) layers 1.0 to 1.6 Å apart, two up and two down. The moments within atomic spheres, whose radii are about 0.4 of each atom's shortest bond and so grow with it, are Cu ±0.70 μB.", "This is the lowest state found from 14 collinear starts. On the structure relaxed from parallel spins, rougher runs with fewer k-points give the states these energies in meV per Cu, by the share of Cu–Cu pairs that are opposed: this order (all at 2.95 Å and all at 3.14 Å), −8.3; none at 2.95 Å and all at 3.14 Å, −8.1; all at 2.95 Å and 2/3 at 3.14 Å, −5.6; 2/3 at 2.95 Å and 2/3 at 3.14 Å, −5.4; parallel, 0. With each relaxed and with the full k-points, this state lies 9.2 meV per Cu below parallel spins. The list leaves out further states, from −5.1 up.", "Band gap (r²SCAN+rVV10): 1.85 eV, direct. That is in the zone of the magnetic cell, which is twice as large as the crystal's primitive cell and folds its bands."]}, "run_times": {"this_calculation": ["The learned potential PET-MAD, first guess at the structure, which DFT may not use (48 atoms): 19 s on 4 vCPUs (Intel Xeon).", "r²SCAN+rVV10 single point, 17 runs: from 7 s (48 atoms, 3×3×3 k-mesh, spin-polarised) to 28 s (48 atoms, 3×3×3 k-mesh, spin-polarised, light settings) on 16 vCPUs, summing to 4.7 min.", "r²SCAN+rVV10 relaxation, 7 runs (spin-polarised): from 23 s (48 atoms, 108 k-points, 2 steps) to 57 s (48 atoms, 3×3×3 k-mesh, 6 steps) on 16 vCPUs, summing to 3.9 min.", "r²SCAN+rVV10 single point with band energies, 2 runs (96 atoms, 54 k-points, spin-polarised): 58 s (bands at 25 k-points) and 78 s (bands at 39 k-points) on 16 vCPUs (AMD EPYC).", "Together these used 2.9 vCPU-hours."]}}